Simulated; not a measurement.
{"property": "binding energies and charge levels of a defect pair", "host": "wurtzite GaN", "formula": "GaN", "space_group": "P6_3mc", "defect": "As on a site of N next to Zn on a site of Ga", "symbol": "As_N–Zn_Ga", "method": "The defects' values and the gaps are calculated by DFT, and not measured. The main ones are the hybrid HSE06's, with r²SCAN's beside them where those were obtained. The program is the DFT code (and for some runs version 0.2.0), a plane-wave PAW code, at 420 eV, with one mean-value k-point in each supercell. In every functional the cell is held at r²SCAN's lattice, and the host's sites and the distances between them are r²SCAN's. At each charge r²SCAN relaxed many starts in the small cell (sites, bonds made or broken, spins and random moves), and the best of those in the main cell. HSE06 then relaxed the best few at the charges that might be stable, with further starts where a carrier might settle on one atom. Charged cells have Kumagai and Oba's correction (Phys. Rev. B 89, 195205), by our own code, with the static permittivity. Band edges are the perfect crystal's in the same functional, a hybrid's from a coarse mesh plus r²SCAN's change to a fine one, and they aren't shifted to the measured gap. As a check of the size, r²SCAN's lowest structures were relaxed again in the large cell. There is no spin–orbit coupling, dispersion term or vibrational energy. Each run's spin is collinear and fixed. Open shells with no net spin were tried only on dangling bonds in a covalent crystal, or where some moments had turned over by themselves. Holes on separate anions were mostly tried only with parallel spins, so their net spin is undecided.", "known_error": "Against 60 measured levels of pairs, most of them in Si and none a deep one in an oxide, this method's HSE06 missed by 0.09 eV on average and by at most 0.42, so close levels or spins may be in the wrong order, and 14 of the 60 came out metastable or at or beyond a band's edge. Against 18 measured binding energies HSE06 missed by 0.21 eV on average and by at most 0.74, nearly always binding too strongly. Other functionals' values weren't checked against measurements. Levels in wide-gap oxides and nitrides are probably less sure, since they move with the share of exact exchange. The large cell moved about 95% of r²SCAN's levels and bindings by 0.09 eV or less, though it tends to move a layered host's further. Searching 61 defects again, with three times the random moves, found a lower state in HSE06 for 5 of them, by 0.2 to 0.5 eV, and at 7 of 183 stable charges.", "definitions": "The two parts are nearest neighbours of their kinds of site, and an interstitial lies beside its partner or on an atom beside it. A binding energy is the separate parts' energy less the pair's, so it's positive where they attract. At a fixed charge the parts share it in the cheapest way that their counted states allow, which may leave a hole (h⁺) or an electron (e⁻) to the crystal. At a given Fermi level each has its own stable charge, and electrons come and go at that level. A neutral defect is the lowest of its neutral state and its charged ones with their carriers given to the crystal, at the band's edge or self-trapped. Each charge has the lowest sites, shape and spin that were found for it, so a level may join states on unlike sites. Levels are thermodynamic. Stable charges, structures and unlabelled values are HSE06's. A level at or just beyond an edge is of a localised state, and may lie inside the real gap, above all where HSE06's is too narrow. Another functional's values are for the same charges, from its own valence band, and may lie outside its own gap. They're left out where no such state was obtained in it, or its lowest isn't counted. A state isn't counted if a carrier has over 30% of its weight spread on the far half of the atoms, so shallow, hydrogen-like levels are missing, and such a donor or acceptor shows as charged across the gap. Nor is one in which the host breaks down at an extreme charge, by joining its anions with more holes than the parts bring or by further atoms leaving their sites, though most that have a milder charge's shape do count, as do most pairs with v_O at +2. Such states weren't searched in full. A state's energy is its cell's less the perfect cell's, with its electrons exchanged at the valence band's top and no reservoir for its atoms. Its nearest atoms are in Å from its middle. An atom's moment is the spin in its share of the cell, which can be a neighbour's dangling bond's. A small v is a vacancy.", "notes_with_values_in_HSE06_unless_they_name_another_method": ["Some of these results are doubtful; see the notes after them."], "band_gap_eV": {"HSE06": 3.2, "r2SCAN": 2.35}, "binding_energies": {"at_fixed_charge": [{"reaction": "As_N(+1) + Zn_Ga(0) + 2 h⁺ → As_N–Zn_Ga(+3)", "binding_eV": {"HSE06": 1.64}}, {"reaction": "As_N(+1) + Zn_Ga(0) → As_N–Zn_Ga(+1)", "binding_eV": {"HSE06": 1.25, "r2SCAN": 1.03, "r2SCAN_in_the_large_cell": 1.05}}, {"reaction": "As_N(+1) + Zn_Ga(-1) → As_N–Zn_Ga(0)", "binding_eV": {"HSE06": 1.16, "r2SCAN": 1.1, "r2SCAN_in_the_large_cell": 1.11}}, {"reaction": "As_N(0) + Zn_Ga(-1) → As_N–Zn_Ga(-1)", "binding_eV": {"HSE06": 0.11, "r2SCAN": 0.13, "r2SCAN_in_the_large_cell": 0.13}}], "by_fermi_level_in_HSE06": [{"fermi_level": "the valence band's top", "reaction": "As_N(+1) + Zn_Ga(0) → As_N–Zn_Ga(+3) + 2 e⁻", "doubt": "Undecided, since in HSE06 it would move by +0.5 eV with the rearranged states that aren't counted.", "binding_eV": {"HSE06": 1.64}}, {"fermi_level": "mid-gap", "reaction": "As_N(0) + Zn_Ga(-1) → As_N–Zn_Ga(-1)", "binding_eV": {"HSE06": 0.11}}, {"fermi_level": "the conduction band's bottom", "reaction": "As_N(0) + Zn_Ga(-1) → As_N–Zn_Ga(-1)", "binding_eV": {"HSE06": 0.11}}], "between_neutral_defects_in_HSE06": {"binding_eV": {"HSE06": 1.23}, "with_their_carriers_in_the_crystal": []}, "further_apart_in_r2SCAN": {"charge": -1, "about": "Some pairings beyond nearest neighbours, on the nearest pair's kinds of site, each relaxed once at its spin, with no search. A negative energy means that it's bound more strongly.", "pairings": [{"sites_apart_Å": 3.23, "energy_above_the_nearest_pair_eV": {"r2SCAN": -0.01}}, {"sites_apart_Å": 3.73, "energy_above_the_nearest_pair_eV": {"r2SCAN": 0.09}}, {"sites_apart_Å": 3.74, "energy_above_the_nearest_pair_eV": {"r2SCAN": 0.09}}, {"sites_apart_Å": 3.74, "energy_above_the_nearest_pair_eV": {"r2SCAN": 0.1}}, {"sites_apart_Å": 4.54, "energy_above_the_nearest_pair_eV": {"r2SCAN": 0.12}}, {"sites_apart_Å": 4.54, "energy_above_the_nearest_pair_eV": {"r2SCAN": 0.13}}]}}, "stable_charges_in_HSE06": [3, 1, 0, -1], "charge_transition_levels": [{"transition": "(+3/+1)", "above_valence_band_eV": {"HSE06": 0.2}, "below_conduction_band_in_HSE06_eV": 3.0}, {"transition": "(+1/0)", "above_valence_band_eV": {"HSE06": 0.42, "r2SCAN": 0.13, "r2SCAN_in_the_large_cell": 0.13}, "below_conduction_band_in_HSE06_eV": 2.77}, {"transition": "(0/-1)", "above_valence_band_eV": {"HSE06": 1.45, "r2SCAN": 1.04, "r2SCAN_in_the_large_cell": 1.03}, "below_conduction_band_in_HSE06_eV": 1.74}], "levels_of_metastable_charges_between": [{"transition": "(+3/+2)", "above_valence_band_eV": {"HSE06": 0.22}, "below_conduction_band_in_HSE06_eV": 2.98}, {"transition": "(+2/+1)", "above_valence_band_eV": {"HSE06": 0.18, "r2SCAN": -0.35, "r2SCAN_in_the_large_cell": -0.3}, "below_conduction_band_in_HSE06_eV": 3.02}], "parts_alone": {"As_N": {"stable_charges_in_HSE06": [1, 0], "charge_transition_levels": [{"transition": "(+1/0)", "above_valence_band_eV": {"HSE06": 0.4, "r2SCAN": 0.06, "r2SCAN_in_the_large_cell": 0.05}, "below_conduction_band_in_HSE06_eV": 2.79}]}, "Zn_Ga": {"stable_charges_in_HSE06": [0, -1], "charge_transition_levels": [{"transition": "(0/-1)", "above_valence_band_eV": {"HSE06": 0.34, "r2SCAN": 0.2, "r2SCAN_in_the_large_cell": 0.19}, "below_conduction_band_in_HSE06_eV": 2.86}]}}, "states": [{"method": "HSE06", "charge": 4, "stable_for_fermi_levels_eV": null, "net_spin_μB": 1, "structure": "One Zn lies 0.89 Å from a 4-fold site of Ga, with 2 N at 1.82 to 1.85 Å, 1 As at 2.30 Å and 1 Ga at 2.55 Å. One As lies between the sites, with 2 N at 1.87 to 1.88 Å, 1 Zn at 2.30 Å and 2 Ga at 2.65 to 2.72 Å. A 4-fold site of N is empty, 2.61 Å from the Zn and 1.38 Å from the As. Those two atoms are 2.30 Å apart. Of the host's other atoms, these have drawn together: Ga–N from 3.23 to 2.22 Å. Of the host's other atoms, these have drawn apart: Ga–N from 1.95 to 2.81 Å. Its largest moments, in μB, are 0.45 on As and 0.11 on N.", "energy_eV": {"HSE06": -4004.527}, "of_which_Kumagai_Oba_correction_eV": 2.817}, {"method": "HSE06", "charge": 3, "stable_for_fermi_levels_eV": [0.0, 0.2], "net_spin_μB": 0, "structure": "One Zn lies 0.65 Å from a 4-fold site of Ga, with 3 N at 1.87 to 2.16 Å and 1 As at 2.42 Å. One As lies between the sites, with 2 N at 1.94 to 2.00 Å, 3 Ga at 2.40 to 2.71 Å and 1 Zn at 2.42 Å. A 4-fold site of N is empty, 2.53 Å from the Zn and 1.28 Å from the As. Those two atoms are 2.42 Å apart.", "energy_eV": {"HSE06": -4004.571}, "of_which_Kumagai_Oba_correction_eV": 1.694, "nearest_atoms": ["Zn 0.51 -1.31 0.75", "As -0.79 0.31 -0.49", "N 0.28 -0.86 2.55", "N 1.97 -1.81 -0.32", "N -1.32 -1.55 -0.36", "N -2.68 0.94 -0.35", "Ga 2.13 2.06 0.51", "Ga 0.21 0.93 -2.63", "Ga -1.58 2.24 0.69", "Ga -3.02 -0.90 0.45"], "next_state_found": {"method": "HSE06", "higher_by_eV": {"HSE06": 0.24}, "net_spin_μB": 0, "structure": "One Zn lies 0.85 Å from a 4-fold site of Ga, with 2 N at 1.86 to 1.88 Å, 1 As at 2.23 Å and 1 Ga at 2.59 Å. One As lies between the sites, with 2 N at 1.94 to 1.95 Å, 1 Zn at 2.23 Å and 3 Ga at 2.62 to 2.70 Å. A 4-fold site of N is empty, 2.50 Å from the Zn and 1.24 Å from the As. Those two atoms are 2.23 Å apart. Of the host's other atoms, these have drawn together: Ga–N from 3.23 to 2.30 Å. Of the host's other atoms, these have drawn apart: Ga–N from 1.95 to 2.79 Å."}}, {"method": "HSE06", "charge": 2, "stable_for_fermi_levels_eV": null, "net_spin_μB": 1, "structure": "One Zn lies 0.79 Å from a 4-fold site of Ga, with 3 N at 1.90 to 2.05 Å, 1 As at 2.36 Å and 1 Ga at 2.67 Å. One As lies 0.71 Å from a 4-fold site of N, with 1 N at 1.96 Å, 2 Ga at 2.35 to 2.36 Å and 1 Zn at 2.36 Å. Those two atoms are 2.36 Å apart. Of the host's other atoms, these have drawn apart: N–Ga from 1.95 to 2.74 Å. Its largest moments, in μB, are 0.46 on As.", "energy_eV": {"HSE06": -4004.353}, "of_which_Kumagai_Oba_correction_eV": 0.798}, {"method": "HSE06", "charge": 1, "stable_for_fermi_levels_eV": [0.2, 0.42], "net_spin_μB": 0, "structure": "One As lies on a 4-fold site of N, with 3 Ga at 2.32 Å and 1 Zn at 2.40 Å. One Zn lies 0.52 Å from a 4-fold site of Ga, with 3 N at 1.93 to 1.94 Å and 1 As at 2.40 Å. Those two atoms are 2.40 Å apart.", "energy_eV": {"HSE06": -4004.175}, "of_which_Kumagai_Oba_correction_eV": 0.252, "nearest_atoms": ["As -0.97 -0.56 -0.43", "Zn 0.97 0.56 0.43", "N 0.55 0.32 2.30", "N 0.54 2.23 -0.44", "N 2.20 -0.65 -0.45", "Ga -0.97 -2.73 0.38", "Ga -2.85 0.53 0.39", "Ga -0.99 -0.58 -2.75"], "next_state_found": {"method": "HSE06", "higher_by_eV": {"HSE06": 0.03}, "net_spin_μB": 2, "structure": "One As lies on a 4-fold site of N, with 3 Ga at 2.31 to 2.38 Å and 1 Zn at 2.36 Å. One Zn lies 0.51 Å from a 4-fold site of Ga, with 3 N at 1.95 to 1.96 Å and 1 As at 2.36 Å. Those two atoms are 2.36 Å apart. Its largest moments, in μB, are 0.83 on As, 0.13 on N, 0.12 on N and 0.10 on Zn."}}, {"method": "HSE06", "charge": 0, "stable_for_fermi_levels_eV": [0.42, 1.45], "net_spin_μB": 1, "structure": "One As lies on a 4-fold site of N, with 3 Ga at 2.28 to 2.29 Å and 1 Zn at 2.36 Å. One Zn lies 0.47 Å from a 4-fold site of Ga, with 3 N at 1.96 Å and 1 As at 2.36 Å. Those two atoms are 2.36 Å apart. Its largest moments, in μB, are 0.46 on As and 0.10 on Zn.", "energy_eV": {"HSE06": -4003.751}, "of_which_Kumagai_Oba_correction_eV": 0, "nearest_atoms": ["As -0.96 -0.55 -0.41", "Zn 0.96 0.55 0.41", "N 0.60 2.28 -0.43", "N 2.28 -0.63 -0.43", "N 0.59 0.34 2.33", "Ga -0.98 -2.70 0.37", "Ga -2.83 0.51 0.37", "Ga -0.98 -0.56 -2.70"], "next_state_found": {"method": "HSE06", "higher_by_eV": {"HSE06": 0.03}, "net_spin_μB": 1, "structure": "One Zn lies 0.50 Å from a 4-fold site of Ga, with 3 N at 1.97 Å and 1 As at 2.37 Å. One As lies on a 4-fold site of N, with 3 Ga at 2.28 Å and 1 Zn at 2.37 Å. Those two atoms are 2.37 Å apart. Its largest moments, in μB, are 0.46 on As and 0.10 on Zn."}}, {"method": "HSE06", "charge": -1, "stable_for_fermi_levels_eV": [1.45, 3.2], "net_spin_μB": 0, "structure": "One As lies on a 4-fold site of N, with 3 Ga at 2.25 to 2.26 Å and 1 Zn at 2.27 Å. One Zn lies 0.41 Å from a 4-fold site of Ga, with 3 N at 2.00 Å and 1 As at 2.27 Å. Those two atoms are 2.27 Å apart.", "energy_eV": {"HSE06": -4002.298}, "of_which_Kumagai_Oba_correction_eV": 0.073, "nearest_atoms": ["As -0.93 -0.53 -0.39", "Zn 0.93 0.53 0.39", "N 0.64 2.33 -0.43", "N 2.35 -0.61 -0.43", "N 0.63 0.36 2.36", "Ga -2.81 0.46 0.33", "Ga -1.01 -2.66 0.33", "Ga -1.00 -0.57 -2.64"]}], "search": {"charges_tried": [-3, -2, -1, 0, 1, 2, 3, 4, 5, 6, 7], "r2SCAN_relaxations_in_the_small_cell": 465, "r2SCAN_relaxations_in_the_main_cell": 47, "HSE06_relaxations": 44}, "host_crystal": {"lattice": "relaxed in r²SCAN", "primitive_cell_Å": ["3.1830 0.0000 0.0000", "-1.5915 2.7566 0.0000", "0.0000 0.0000 5.1833"], "atoms_Å": ["Ga 0.0000 1.8377 0.0001", "Ga 1.5915 0.9189 2.5917", "N 0.0000 1.8377 1.9530", "N 1.5915 0.9189 4.5447"], "static_permittivity_in_r2SCAN_xx_yy_zz": [9.6, 9.6, 10.6], "supercells": {"small": {"atoms": 72, "nearest_image_Å": 9.9}, "main": {"atoms": 156, "nearest_image_Å": 12.6, "matrix": [[3, -1, 1], [-2, -3, 2], [1, -2, -2]], "k_point": [0.23, 0.27, 0.25]}, "large": {"atoms": 312, "nearest_image_Å": 16.4}}}, "notes_on_the_results": {"notes_with_values_in_HSE06_unless_they_name_another_method": ["As_N–Zn_Ga(+3) is metastable: in r²SCAN the same atoms are 1.15 eV lower as another defect, which isn't counted and wasn't itself searched. There: One As lies on a 4-fold site of Ga, with 3 N at 1.86 to 1.87 Å and 1 Zn at 2.28 Å. One Zn lies on a 4-fold site of N, with 1 As at 2.28 Å, 3 Ga at 2.36 to 2.40 Å and 1 N at 2.96 Å. Those two atoms are 2.28 Å apart.", "As_N–Zn_Ga(+1) has another spin within 0.1 eV, so its spin is undecided.", "In HSE06, for Fermi levels from 0.00 to 0.22 eV, the atoms of As_N–Zn_Ga are lowest at the charge +5, by up to 0.48 eV, with an atom on or near another's site. That is taken as another defect and isn't counted, so the charges that are given as stable there are only metastable. There: One Zn lies between the sites, with 5 N at 1.89 to 2.26 Å, 4 Ga at 2.45 to 2.54 Å and 1 As at 2.49 Å. One As lies 0.94 Å from a 4-fold site of Ga, with 3 N at 1.91 to 1.92 Å and 1 Zn at 2.49 Å. A 4-fold site of N is empty, 3.61 Å from the Zn and 1.57 Å from the As. Those two atoms are 2.49 Å apart. Of the host's other atoms, these have drawn apart: Ga–N from 1.95 to 2.79 Å."]}, "run_times": ["search of many r²SCAN relaxations, four at a time, in the small cell, 14 runs (72 atoms): 464 to 1,595 s each on 16 vCPUs (AMD EPYC, Intel Xeon).", "r²SCAN relaxation, in the main cell, 54 runs: 49 to 316 s each on 8 vCPUs (AMD EPYC, Intel Xeon).", "HSE06 band edges, in the primitive cell (4 atoms): 11 s on 32 vCPUs (AMD EPYC).", "r²SCAN band edges, in the primitive cell, 2 runs (4 atoms): 6 to 9 s each on 32 vCPUs (AMD EPYC).", "HSE06 relaxation, in the main cell, 45 runs: 6 to 1,088 s each on one H100.", "r²SCAN relaxation, in the large cell: 58 s on 32 vCPUs (AMD EPYC).", "r²SCAN relaxation, in the large cell, 6 runs: 6 to 14 s each on one H100."]}